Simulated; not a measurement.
{"formula": "Sr2Mg3Zn", "space_group": "R-3m", "property": "orbital make-up of the electronic states", "method": {"name": "r²SCAN, with Löwdin's projections of the states", "program": "our DFT code", "known_error": "In our tests on 61 crystals, our DFT code and VASP agreed within 0.05 eV on a centre and 1 point on a share nine times in ten, but another choice of orbitals often changes a share by 10 to 60% of itself, and typically moves a centre by 0.1 eV, or by 0.3 for an early metal's d and 0.7 for a metal's p."}, "notes": ["Our DFT code projects the states on free atoms' orbitals, made orthogonal by Löwdin's method, and our own script averages over energy, so counts and shares are approximate.", "A shell's centre is the mean energy of the middle 80% of its filled states, over all its element's atoms, and its marks are the means around their 10% and 90% points. Its count includes its share of the bonds, so a formally empty shell has one too.", "In our tests against measurement (in arXiv:1505.05245 and arXiv:2007.11150), r²SCAN put the d states of Zn and Cd 1.6 to 3.2 eV too high.", "Energies are from the Fermi level, and states are counted down to −17 eV. A shell may have gaps between its marks, so its centre is a mean and needn't be a level. Weight in a distant band can pull a mark far out, and the centre too.", "Densities of states are of both spins, and are converged to about 5%, except beside narrow peaks and in dips. Those at the Fermi level are averaged over about 0.1 eV, so beside a steep edge they take in its tail.", "The empty d shell of Sr is projected on for the shares, and not for the counts.", "The d shell of Sr is wide enough to take in part of the neighbours' states, so its weight at the Fermi level can be too high."], "caution": "Some of these results are doubtful; see the notes after them.", "structure": {"cell": {"a": 6.259, "c": 15.341}, "sites": [["Sr", "6c", 0, 0, 0.3735], ["Mg", "9d", 0.5, 0, 0.5], ["Zn", "3a", 0, 0, 0]], "relaxed_in": "r²SCAN", "starting_structure": "a calculated one from the Alexandria database"}, "values": {"filled_shells": {"Zn 3d": {"electrons_per_atom": 10.0, "centre_eV": -7.05, "lower_mark_eV": -7.1, "upper_mark_eV": -7.0}}, "states_at_the_fermi_level_per_eV_per_atom": 0.75, "mean_states_per_eV_per_atom_in_ranges_from_the_fermi_level": {"−1.5 to 0 eV": 0.52, "−0.3 to 0 eV": 0.77, "0 to 0.3 eV": 0.64, "0 to 1.5 eV": 0.65}, "shares_at_the_fermi_level_percent": {"Sr 4d": 54, "the rest": 46}, "states_at_the_fermi_level_per_eV_per_atom_of_its_element": {"Sr 4d": 1.22, "Zn 3d": 0.005}}, "ground_state": {"method": "r²SCAN", "program": "our DFT code", "energy_above_hull_meV_per_atom": 41, "magnetic_order": "none"}, "notes_on_the_results": {"notes": ["Within 1.5 eV of the Fermi level the density of states, per eV and atom and averaged over about 0.1 eV, is highest (0.83) at −0.05 eV. Within 1.5 eV of the Fermi level it is lowest (0.28) at −1.15 eV.", "The rest of the states lies in shells that aren't named, such as most elements' outer s, or in no orbital, as between the atoms. At the Fermi level it is so large that the named shells are a poor description. Most metals' empty p shells aren't projected on, so their neighbours' counts and shares take in part of that weight."]}, "run_times": {"this_property": ["Our DFT code, r²SCAN single point with density of states, 2 runs (6 atoms, 7×7×7 k-mesh, 13×13×13 k-mesh for the density of states): 8 to 9 s each on 16 vCPUs (AMD EPYC).", "Of these, the runs added for the analysis of the shells (methods run: r²SCAN) used 2.4 vCPU-minutes.", "Of these, the runs added for the analysis of the Fermi level (methods run: r²SCAN) used 2.1 vCPU-minutes.", "A calculation may also rest on runs that weren't added for it."]}}